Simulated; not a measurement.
{"formula": "Sr2InBiAs", "space_group": "P2_1/m", "property": "electric field gradients and quadrupole couplings", "method": {"name": "r²SCAN+rVV10", "program": "dft", "known_error": "In our tests on 74 crystals, 83 quadrupole couplings of various elements lay typically 10% from the measured ones, and within 25% four times in five, though small ones can be far off."}, "notes": ["The gradients are for atoms at rest. Vzz is the tensor's principal value of largest size. A coupling is the size of eQVzz/h, for the isotope's tabulated quadrupole moment Q (Stone, IAEA, INDC(NDS)-0833, 2021, and for Bi arXiv:2503.19488). A site's number counts its element's sites in the structure's order. The gradients are calculated with harder PAW data than usual, which can change the gradients at elements other than Bi by about a tenth.", "Spin–orbit coupling is left out, which can move the gradients at and beside In and Bi. In our tests it moved some heavy elements' by next to nothing, and Bi's in Bi₂Se₃ by over half."], "caution": "Some of these results are doubtful; see the notes after them.", "structure": {"cell": {"a": 8.59, "b": 4.633, "c": 8.814, "beta": 116.69}, "sites": [["Sr", "2e", 0.0462, 0.25, 0.34], ["Sr", "2e", 0.5788, 0.25, 0.7117], ["In", "2e", 0.608, 0.25, 0.0944], ["Bi", "2e", 0.1433, 0.25, 0.9849], ["As", "2e", 0.7138, 0.25, 0.4318]], "relaxed_in": "r²SCAN+rVV10", "starting_structure": "a calculated one from the Alexandria database"}, "values": {"sites": {"Sr1": {"Vzz_1e21_V_per_m2": 3.19, "asymmetry": 0.44, "isotope": "87Sr", "quadrupole_coupling_size_MHz": 23.6, "highest_NQR_line_MHz": 3.86}, "Sr2": {"Vzz_1e21_V_per_m2": 1.07, "asymmetry": 0.45, "isotope": "87Sr", "quadrupole_coupling_size_MHz": 7.88, "highest_NQR_line_MHz": 1.29}, "In": {"Vzz_1e21_V_per_m2": 7.01, "asymmetry": 0.99, "isotope": "115In", "quadrupole_coupling_size_MHz": 131, "highest_NQR_line_MHz": 20.0}, "Bi": {"Vzz_1e21_V_per_m2": -80.9, "asymmetry": 0.62, "Vzz_axis": "at 83° to its shortest bond (to In)", "isotope": "209Bi", "quadrupole_coupling_size_MHz": 825, "highest_NQR_line_MHz": 133}, "As": {"Vzz_1e21_V_per_m2": 13.3, "asymmetry": 0.16, "isotope": "75As", "quadrupole_coupling_size_MHz": 100, "highest_NQR_line_MHz": 50.3}}}, "ground_state": {"method": "r²SCAN+rVV10", "program": "dft", "energy_above_hull_meV_per_atom": 46, "magnetic_order": "none"}, "notes_on_the_results": {"notes": ["By Löwdin's projections, Bi's p orbital along the axis of Vzz holds 1.41 electrons, and the two across it 1.01 each on average. These counts move charge from anions to cations, so they compare only between sites with like neighbours, and to about 0.03 electron. In our tests such counts followed large changes of a gradient, but not always those of about 10%.", "At Sr1, Sr2, In and As, a coarser mesh of k-points may change the gradient by up to a quarter, or by 0.04 × 10²¹ V/m² where it is small.", "Where the asymmetry is near 1, Vzz's sign and axis say little."]}, "run_times": {"this_property": ["r²SCAN+rVV10 single point with electric field gradients, 2 runs (10 atoms, 800 eV cutoff): 47 s (588 k-points) and 1.9 min (1,296 k-points) on 16 vCPUs (AMD EPYC).", "r²SCAN+rVV10 single point (10 atoms, 288 k-points): 20 s on 16 vCPUs (AMD EPYC).", "Together these used 48 vCPU-minutes."]}}